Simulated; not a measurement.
{"formula": "Ba2CaPd4Sb3", "space_group": "P-4m2", "property": "plasma frequency and Fermi velocity", "method": {"name": "r²SCAN+rVV10", "program": "The DFT code and BoltzTraP2 26.3.1", "known_error": "In our tests on 28 metals, its plasma frequencies missed the measured ones by 13% in the median and were mostly too high, most of all in the magnets Fe and FeSn, at 1.7 and 2.6 times the measured."}, "notes": ["BoltzTraP2 interpolated the bands from 228 irreducible k-points. The sums over the Fermi surface are at 300 K, without spin–orbit coupling. The plasma frequency is Drude's, unscreened. All electrons are taken to have one mean free path λ, which isn't calculated. Correlations that make electrons heavier are left out."], "values": {"plasma_frequency_eV": 3.13, "rms_fermi_velocity_1e5_m_per_s": 4.29, "resistivity_times_mean_free_path_1e-16_ohm_m2": 23.5, "lowest_plasma_frequency_eV": 2.35, "highest_plasma_frequency_eV": 3.46, "resistivity_times_mean_free_path_along_best_axis_1e-16_ohm_m2": 18.6, "resistivity_times_mean_free_path_along_worst_axis_1e-16_ohm_m2": 49.6}, "structure": {"cell": {"a": 4.704, "c": 11.11}, "sites": [["Ba", "2g", 0, 0.5, 0.2665], ["Ca", "1a", 0, 0, 0], ["Pd", "1c", 0.5, 0.5, 0.5], ["Pd", "1d", 0, 0, 0.5], ["Pd", "2g", 0, 0.5, 0.8604], ["Sb", "1b", 0.5, 0.5, 0], ["Sb", "2g", 0, 0.5, 0.6205]], "relaxed_in": "r²SCAN+rVV10", "starting_structure": "a calculated one from the Alexandria database"}, "ground_state": {"method": "r²SCAN+rVV10", "program": "dft", "energy_above_hull_meV_per_atom": 21, "magnetic_order": "none"}, "notes_on_the_results": {"notes": ["The plasma frequency is 3.46 eV in the ab plane and 2.35 along c, with a root mean square of 3.13. On their own k-mesh, these sums have 0.50 states per eV and atom at the Fermi level.", "The resistivity times λ is 18.6 × 10⁻¹⁶ Ω m² in the ab plane and 49.6 along c, with a harmonic mean of 23.5."]}, "run_times": {"this_property": ["r²SCAN+rVV10 single point with band energies, 5 runs (10 atoms, 196 k-points): from 9 s (bands at 40 k-points) to 40 s (bands at 320 k-points) on 16 vCPUs (AMD EPYC), summing to 1.9 min.", "BoltzTraP2, band interpolation and Boltzmann transport, 3 runs (10 atoms, 6 bands): from 4 s (40 irreducible k-points) to 5 s (228 irreducible k-points) on 4 vCPUs, summing to 13 s.", "Together these used 32 vCPU-minutes."]}}